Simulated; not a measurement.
{"material": "amorphous Ge₃₀As₂₈Si₁₂Se₃₀", "nominal_atomic_percent": {"As": 28.0, "Ge": 30.0, "Se": 30.0, "Si": 12.0}, "how_its_cells_were_made": "A learned potential (a NEP) cooled 6 melts of about 100 atoms (starting temperature 1200 K) at 0.7 K/ps, under 0.3 GPa, and another, PET-MAD, annealed them. VASP, in r²SCAN+rVV10 without spin, then relaxed each glass's atoms and volume at 0 K. The melts were cooled under a load, which was chosen to bring six trial glasses near their measured densities. So fast a quench leaves more disorder than a real glass has, and the composition may really crystallise or unmix.", "cell": "Number 4 of 6. One cell's values scatter about the glass's.", "atoms_in_the_cell": {"As": 28, "Ge": 30, "Se": 30, "Si": 12}, "structure": {"method": "A learned potential's quench, last relaxed in r²SCAN+rVV10 by our DFT code.", "cubic_cell_side_angstrom": 13.712, "positions_angstrom": {"As": [[7.17, 5.17, 6.03], [0.17, 11.1, 7.73], [5.72, 8.12, 3.05], [8.25, 10.65, 0.52], [10.76, 0.1, 1.4], [5.08, 10.46, 0.14], [3.4, 6.96, 0.04], [0.54, 9.79, 10.87], [12.11, 6.2, 9.03], [2.17, 11.45, 11.68], [6.88, 4.66, 0.61], [8.06, 7.35, 2.66], [2.58, 10.36, 0.13], [7.72, 6.95, 0.2], [3.09, 4.26, 6.34], [0.84, 0.7, 8.86], [11.89, 10.34, 4.74], [1.93, 2.36, 10.16], [6.29, 5.7, 10.98], [13.31, 3.36, 0.0], [5.04, 5.06, 8.97], [5.25, 5.63, 3.37], [4.24, 7.94, 6.4], [0.4, 4.61, 9.23], [1.93, 2.52, 5.0], [9.59, 9.14, 1.89], [9.34, 1.69, 0.08], [9.19, 13.24, 3.28]], "Ge": [[12.16, 13.06, 10.43], [9.56, 5.4, 6.33], [5.38, 11.62, 6.97], [8.41, 9.95, 11.76], [5.5, 8.04, 0.6], [0.93, 1.69, 12.4], [5.75, 10.81, 2.54], [4.38, 2.29, 1.31], [3.81, 12.26, 3.1], [10.37, 11.75, 0.08], [13.07, 12.4, 4.09], [10.09, 4.05, 4.2], [2.11, 0.76, 6.7], [2.13, 12.46, 1.35], [9.7, 10.79, 3.73], [4.12, 5.3, 12.08], [1.08, 12.43, 5.82], [6.44, 3.44, 7.71], [12.84, 2.49, 8.43], [13.41, 12.34, 1.66], [6.35, 11.44, 11.21], [4.53, 0.31, 7.01], [1.8, 5.7, 11.07], [12.24, 10.29, 1.0], [2.12, 7.7, 7.74], [2.07, 7.98, 10.18], [11.17, 0.09, 4.67], [6.89, 3.46, 12.06], [11.18, 2.76, 12.54], [13.39, 3.0, 5.89]], "Se": [[11.16, 8.24, 11.89], [10.84, 13.47, 7.03], [11.15, 1.67, 10.37], [10.55, 5.07, 2.06], [13.22, 5.41, 5.71], [2.85, 0.61, 13.68], [8.04, 2.2, 9.03], [0.01, 7.12, 0.53], [10.4, 7.52, 5.77], [9.97, 4.8, 12.04], [4.91, 0.59, 3.27], [9.9, 12.14, 11.5], [7.96, 10.31, 5.36], [0.33, 8.91, 6.7], [2.33, 3.71, 1.84], [3.39, 11.22, 8.41], [4.36, 8.46, 10.68], [4.36, 2.98, 12.24], [8.21, 2.77, 3.52], [11.89, 2.35, 4.0], [6.61, 0.03, 11.99], [1.96, 7.03, 3.51], [10.38, 10.04, 8.39], [2.82, 11.05, 4.95], [7.18, 12.19, 8.84], [5.69, 2.09, 5.9], [4.51, 1.07, 9.29], [10.41, 4.61, 8.46], [13.24, 13.48, 12.63], [7.5, 8.19, 8.48]], "Si": [[6.02, 6.69, 7.49], [6.64, 0.52, 9.77], [13.67, 5.49, 12.63], [13.15, 8.94, 12.89], [11.63, 11.26, 6.9], [1.27, 5.49, 7.17], [3.55, 6.18, 4.95], [4.11, 10.73, 10.49], [8.99, 8.97, 6.9], [3.26, 5.76, 2.07], [8.84, 3.62, 1.45], [11.74, 6.1, 11.4]]}}, "density": {"method": "The volume that VASP's r²SCAN+rVV10 gave after the learned potential's quench.", "known_error": "It was about 4% under the measured density in 32 chalcogenide glasses and films.", "g_per_cm3": 4.5}, "thermal_conductivity": {"method": "Calculated by the harmonic theory of Allen and Feldman, in r²SCAN+rVV10 without spin, by our plane-wave PAW DFT code. That relaxed the cell's atoms again at its volume, to 0.003 eV/Å, and found its force constants by perturbation theory, at 300 eV and Γ. They were interpolated to 4×4×4 wavevectors. The long-ranged forces of the Born charges are left out in this cell, where the filled and empty levels at that k-point, which may be a defect's, lie within 0.5 eV, and the levels there are smeared by 0.05 eV. A mode's diffusivity sums its couplings to the others by the heat flux, and we gave that sum's delta function a Gaussian's standard deviation of 0.49 meV, which is four spacings of the lower half of the modes. The modes have Bose–Einstein statistics, and the structure is frozen at every temperature. Anharmonicity, the long free paths of sound waves, any electrons' heat and a film's interfaces are left out.", "known_error": "It usually reads low, and it failed its check on changes. For about 35 chalcogenide glasses and films at room temperature, it gave a median of about 0.75 of the measured value, and 0.6 to 1.15 for eight in ten. Most bulk selenides read about 0.7, as did Ge₂Sb₂Te₅, the best-measured film, while one laboratory's films and two Te-rich glasses mostly read high. It followed the changes among bulk Ge–Ga–Se glasses, but among like tellurides it did worse than assuming none. Other temperatures are unchecked, and many such glasses soften or crystallise below 600 K.", "at_300_k_w_per_m_k": 0.205, "along_x_y_and_z_at_300_k_w_per_m_k": [0.192, 0.222, 0.2], "by_temperature_w_per_m_k": {"100 K": 0.181, "150 K": 0.195, "200 K": 0.2, "250 K": 0.203, "300 K": 0.205, "400 K": 0.206, "500 K": 0.207, "600 K": 0.208}}, "run_times": ["r²SCAN+rVV10 relaxation, perturbation theory and Allen–Feldman sums in our DFT code (100 atoms): 727 s on 16 vCPUs (AMD EPYC)."]}